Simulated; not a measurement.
{"kind": "a ferroelectric domain wall in a random alloy", "material": "Al₀.₇₅₀Y₀.₂₅₀N", "phase": "wurtzite (P6₃mc), whose non-polar parent has flat hexagonal layers. That phase is assumed, and needn't be the stable one, nor switch in practice", "condition": "on its own relaxed lattice", "wall": "180° wall on (10-10), the zigzag inversion boundary IDB*", "method": "Plane-wave PAW DFT at 0 K, with no applied field and no zero-point energy, in the DFT code, whose builds are named with the runs below. The main method is r²SCAN+rVV10, on whose forces the structures were relaxed. The periodic cell has 216 sites and two walls, and is 26 Å long. It holds one random arrangement (number 3), with the guests spread evenly over the planes, and its lattice is the single domain's, relaxed in the host's shape. The wall's energy is the mean of four walls, from two cells in which the domains have changed places, so that the alloy's local preference for either domain cancels. One wall was then put at four places, 2.8 Å apart, which climbing elastic bands join, with the wall held flat, so that all the rows of atoms in one plane reverse together. A wall that moves row by row meets lower barriers. The learned potential PET-MAD proposed starts and steps. It relaxed 6 shaken copies of each single domain, 11 of each place of the wall and several starting paths for each band, and DFT tried the lowest. A copy of a single domain in which a row had reversed wasn't counted, though in a rich alloy one can be lower. The values in r²SCAN, PBEsol, LDA and HSE06 are single points on the main method's structures, stretched as each one's lattice of the pure host is, which tend to agree better than separate relaxations would. In a rich alloy the pure host's stretch leaves the other methods under stress. The DFT code's energies are on a shifted 2×2×1 k-mesh, at a cutoff of 540 eV (510 in HSE06). Its search for lower electronic states was on for each of those points, which were closed shells, without spin.", "numerical_checks": "One arrangement in a small cell is only a sample. Along one series of AlScN the wall's energy strayed from a smooth trend by up to about 20%. Barriers hold only for the cell that is named, since in AlN eight lone defects' effects on one changed by 100% of their mean size, on average, in a cell of twice the area.", "series": ["The 180° wall on (10-10), the zigzag inversion boundary IDB*, in AlN alloyed with Y, in arrangement 3, changing the share of its Al that is replaced", "The 180° wall on (10-10), the zigzag inversion boundary IDB*, in AlN with about 25% of its Al replaced, in arrangement 3, changing the guests"], "lab_check": "No measured barrier or binding energy was found, nor any directly measured wall energy, so those are unchecked. The main method met five of six marks on walls' structure and gap, which were set beforehand. At GaN's (10-10) wall one domain's Ga layers lie 7.5 pm along c from the other's N layers, against a measured 8 ± 1 (7% less), and the wall expands by 4.7 pm, against 0 ± 4, which is the miss (1.7% of the planes' spacing; Labat et al., doi:10.1021/acsnano.5b03857). That plane is lower than (11-20), as is seen. The gap there is unchanged within 0.4%, where luminescence suggests a fall of 0.55% (arXiv:1607.04036). That met its mark only barely, so small changes of a gap shouldn't be trusted. In GaN with 31% Sc, the steps between facing columns are 2% larger for the metals, and 15% smaller for N, than those imaged in a film that its authors modelled at that share (arXiv:2312.08645).", "wall_energy_mJ_per_m2": {"r²SCAN+rVV10": 221, "r²SCAN": 212, "PBEsol": 203, "LDA": 215, "HSE06": 208}, "mean_barrier_of_the_three_steps_in_both_directions_mJ_per_m2": {"r²SCAN+rVV10": 341, "r²SCAN": 339, "PBEsol": 310, "LDA": 326, "HSE06": 336}, "agreement": "The methods agree on the sign of the wall's energy, and span 8% of the largest value. The methods agree on the sign of the mean barrier to one step of the wall, and span 9% of the largest value.", "frame": "The wall lies in the xy plane, with the domain A above it and B below, and a step moves it upwards, so that B grows. From the non-polar parent, A's cations are shifted against its anions towards +x, and B's towards −x, and at a 90° wall both towards +z as well. A row is a line of atoms along x.", "steps": [{"band": 1, "cations_in_the_rows_that_reverse": {"Al": 9, "Y": 3}, "barrier_upwards_and_downwards_eV": {"r²SCAN+rVV10": [2.13, 2.086], "r²SCAN": [2.115, 2.065], "PBEsol": [1.932, 1.908], "LDA": [2.022, 1.987], "HSE06": [2.09, 2.053]}}, {"band": 2, "cations_in_the_rows_that_reverse": {"Y": 3, "Al": 9}, "barrier_upwards_and_downwards_eV": {"r²SCAN+rVV10": [1.743, 2.529], "r²SCAN": [1.731, 2.531], "PBEsol": [1.585, 2.292], "LDA": [1.637, 2.353], "HSE06": [1.705, 2.509]}}, {"band": 3, "cations_in_the_rows_that_reverse": {"Al": 9, "Y": 3}, "barrier_upwards_and_downwards_eV": {"r²SCAN+rVV10": [1.927, 2.476], "r²SCAN": [1.949, 2.455], "PBEsol": [1.794, 2.264], "LDA": [1.836, 2.36], "HSE06": [1.929, 2.427]}}], "in_r²SCAN+rVV10": {"lattice_Å": {"a": 3.282, "c": 5.13}, "shift_between_the_domains_as_a_share_of_the_pure_host's": 0.968, "wall's_area_in_the_cell_Å2": 101.0, "pure_host's_wall_energy_mJ_per_m2": 257, "bonds_and_charges": {"about": "An ion's neighbours are the counter-ions within 1.27 times the mean of its three shortest bonds.", "in_a_single_domain": {"Y": {"ions_by_number_of_neighbours": {"4": 20, "5": 7}, "shortest_mean_longest_bond_Å": [2.105, 2.247, 2.812], "least_and_most_Bader_charge": [1.91, 2.01]}, "N": {"least_and_most_Bader_charge": [-2.5, -2.02]}, "Al": {"ions_by_number_of_neighbours": {"4": 81}, "shortest_mean_longest_bond_Å": [1.817, 1.922, 2.095], "least_and_most_Bader_charge": [2.47, 2.5]}}, "within_2.9_Å_of_the_walls": {"Y": {"ions_by_number_of_neighbours": {"4": 9, "5": 3}, "shortest_mean_longest_bond_Å": [2.101, 2.241, 2.792], "least_and_most_Bader_charge": [1.91, 2.01]}, "N": {"least_and_most_Bader_charge": [-2.5, -2.05]}, "Al": {"ions_by_number_of_neighbours": {"4": 35, "5": 1}, "shortest_mean_longest_bond_Å": [1.822, 1.919, 2.347], "least_and_most_Bader_charge": [2.47, 2.5]}}}}, "gap_on_the_k-mesh,_which_misses_Γ,_in_a_single_domain_and_with_the_walls_eV": {"r²SCAN+rVV10": [3.55, 3.5], "HSE06": [4.31, 4.31]}, "structure_in_r²SCAN+rVV10": {"about": "The atoms within 2.9 Å of the plane where the domains were joined, in Å.", "cell": [[10.259, 0.0, 0.0], [0.0, 9.847, 0.0], [-0.176, 1.597, 25.551]], "atoms": ["Al -0.281 6.339 -1.900", "N 2.841 6.530 -1.866", "Al -0.321 0.196 -2.063", "N 2.982 -0.273 -2.121", "Al -0.489 3.317 -1.817", "N 2.782 3.526 -1.880", "Al 4.755 6.626 -1.877", "N 8.094 6.200 -2.053", "Al 4.846 -0.124 -1.977", "N 8.034 0.374 -2.141", "Y 4.961 3.353 -1.966", "N 7.812 3.282 -1.676", "Al 2.296 8.163 -1.139", "N 0.127 8.217 -1.381", "Y 2.434 1.561 -1.019", "N 0.179 1.705 -1.138", "Al 2.203 4.977 -0.916", "N 0.249 4.867 -0.824", "Y 7.598 8.227 -1.229", "N 5.337 8.195 -1.028", "Al 7.339 1.643 -0.944", "N 5.367 1.394 -0.904", "Al 7.315 4.917 -0.960", "N 5.413 5.198 -0.919", "Y 0.186 8.289 0.920", "N 2.453 8.288 0.800", "Y 0.063 1.774 1.053", "N 2.330 1.624 1.150", "Al 0.385 4.952 1.111", "N 2.356 4.960 1.055", "Al 5.454 8.317 0.889", "N 7.424 8.447 0.977", "Al 5.467 1.605 0.990", "N 7.487 1.706 0.976", "Al 5.399 4.957 0.942", "N 7.290 4.769 0.871", "Al 2.933 9.874 1.902", "N -0.502 9.904 2.232", "Al 2.911 3.244 1.891", "N -0.438 3.582 2.112", "Al 2.976 6.689 1.783", "N -0.209 6.462 1.984", "Al 7.892 9.969 1.947", "N 4.826 9.877 1.874", "Al 7.930 3.376 1.860", "N 4.827 3.261 1.770", "Y 7.831 6.508 1.990", "N 4.966 6.662 1.840"]}, "run_times": ["r²SCAN+rVV10 relaxation of the unit cell, with starts or steps proposed by the learned potential PET-MAD, and its Berry phases (4 atoms): 26 s on 8 vCPUs (AMD EPYC).", "r²SCAN+rVV10 relaxations and elastic bands of a clean wall in the DFT code, with starts or steps proposed by the learned potential PET-MAD (36 atoms): 259 s on 8 vCPUs (AMD EPYC).", "r²SCAN+rVV10 single points, with a search for lower electronic states (36 atoms): 39 s on 8 vCPUs (AMD EPYC).", "r²SCAN+rVV10 relaxations of the alloy's two single domains, in the DFT code, with starts or steps proposed by the learned potential PET-MAD (216 atoms): 362 s on 16 vCPUs (AMD EPYC).", "r²SCAN+rVV10 relaxations of the alloy with the wall at one place, in the DFT code, with starts or steps proposed by the learned potential PET-MAD, 5 runs (216 atoms): 253 to 398 s each on 16 vCPUs (AMD EPYC).", "r²SCAN+rVV10 elastic bands of one step of the wall, in the DFT code, with starts or steps proposed by the learned potential PET-MAD, 3 runs (216 atoms): 1,371 to 2,267 s each on 16 vCPUs (AMD EPYC).", "r²SCAN+rVV10 single points, with a search for lower electronic states (216 atoms): 1,318 s on 16 vCPUs (AMD EPYC).", "r²SCAN relaxation of the unit cell, with starts or steps proposed by the learned potential PET-MAD, and its Berry phases (4 atoms): 22 s on 8 vCPUs (AMD EPYC).", "r²SCAN single points, with a search for lower electronic states (216 atoms): 1,378 s on 16 vCPUs (Intel Xeon).", "PBEsol relaxation of the unit cell, with starts or steps proposed by the learned potential PET-MAD, and its Berry phases (4 atoms): 20 s on 8 vCPUs (AMD EPYC).", "PBEsol single points, with a search for lower electronic states (216 atoms): 302 s on 16 vCPUs (AMD EPYC).", "LDA relaxation of the unit cell, with starts or steps proposed by the learned potential PET-MAD, and its Berry phases (4 atoms): 17 s on 8 vCPUs (AMD EPYC).", "LDA single points, with a search for lower electronic states (216 atoms): 372 s on 16 vCPUs (AMD EPYC).", "HSE06 relaxation of the unit cell, with starts or steps proposed by the learned potential PET-MAD (4 atoms): 19 s on 8 vCPUs (AMD EPYC).", "HSE06 single points, with a search for lower electronic states (216 atoms): 134 s on one H200."]}